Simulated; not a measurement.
{"formula": "V2RuGa", "space_group": "Immm", "property": "optical response and colour of a metal", "method": {"name": "r²SCAN", "program": "dft", "known_error": "In our tests on 21 metals, its reflectance near 633 nm missed the measured one by 4 percentage points in the median, but by 19 to 28 in copper, TiN and AuAl₂, and in an earlier test by 38 in VN."}, "notes": ["The spectrum is that of independent particles, without local fields or spin–orbit coupling. The free electrons' damping isn't calculated, but taken as 0.1 eV. The transitions between bands are smeared by 0.1 eV, and their lifetimes, which would smooth peaks and dips, are left out.", "A reflectance is a flat surface's at normal incidence, and the colour is that of its mirror reflection in daylight. They and ε are means over polarisations. The film is free-standing and has that mean ε, and the sunlight is AM1.5G. The sphere is far smaller than the wavelength, and a value for a range is a mean over photon energy.", "These are the figures of the magnetic order that is given, and can change much with that order. The plasma energy and colour can be far off if the moments are false.", "The lowest plasmon is taken as the first energy at which ε₁ rises through zero with an ε₂ under 2, or under 5 if that zero is sharp. The strongest peak of energy loss can lie far higher. Over 8 eV ε₁ often grazes zero, so the plasmon can be many eV wide, and another zero could have counted. Its energy hasn't been tested against measurement."], "caution": "The crystal's structure or ground state is in some doubt; see the notes after the results.", "values": {"unscreened_plasma_energy_of_free_electrons_eV": 3.62, "least_unscreened_plasma_energy_over_polarisations_eV": 2.24, "polarisation_of_plasmon_and_onset": "along a", "lowest_plasmon_eV": 19.89, "interband_onset_eV": null, "reflectance_percent": {"450 nm": 57, "550 nm": 58, "633 nm": 56, "650 nm": 57}, "permittivity_at_633_nm": {"ε1": 7.7, "ε2": 28}, "interband_ε2": {"0.5 eV": 74, "0.75 eV": 50, "1 eV": 37, "1.25 eV": 32, "1.5 eV": 26, "2 eV": 28, "3 eV": 22, "5 eV": 11}, "colour_CIELAB": {"L*": 80, "a*": -1, "b*": 0, "C*": 1}, "sunlight_absorbed_by_an_opaque_piece_percent": 41, "daylight_through_a_10_nm_film_percent": 15, "width_of_hyperbolic_range_eV": 0.0, "absorption_of_a_small_sphere_in_water_um2_per_um3": {"400 to 700 nm": 9.9, "700 to 1350 nm": 3.9}, "mean_interband_ε2_from_800_to_2500_nm": 41}, "structure": {"cell": {"a": 3.064, "b": 4.115, "c": 8.557}, "sites": [["V", "4i", 0, 0, 0.239], ["Ru", "2b", 0, 0.5, 0.5], ["Ga", "2d", 0.5, 0, 0.5]], "relaxed_in": "r²SCAN", "starting_structure": "a calculated one from the Alexandria database"}, "ground_state": {"method": "r²SCAN", "program": "dft", "energy_above_hull_meV_per_atom": 86, "magnetic_order": "antiferromagnetic"}, "notes_on_the_results": {"notes": ["The free electrons' plasma energy is 3.62 eV (4.1 along a, 4.1 along b and 2.2 along c). The plasmon is given for light polarised along a, where the crystal conducts best. That polarisation's ε₁ first rises through zero at 0.90 eV, but with an ε₂ of 39 that is too damped to count as a plasmon. The lowest zero that is sharp, or has little loss, is the plasmon at 19.89 eV.", "For light polarised along a, the ε₂ of the transitions between bands is already over 1 at 0.3 eV, the lowest energy that is looked at, so no onset is given. A clear window, in which it stays under 1 just above the plasmon, is looked for only where the plasmon lies under 5 eV.", "At 633 nm, by axis, ε is −0.22 + 27i along a, 5.6 + 27i along b and 18 + 30i along c. Depending on the polarisation, it reflects 59% along a, 55% along b and 55% along c, a contrast of 3 points by the unrounded values.", "The absorption of a small sphere of it in water has no strong, clear peak between 0.5 and 5 eV, but rises to 48 μm² per μm³ by 5 eV. The sphere's plasmon needs ε₁ near −3.5 and a small ε₂.", "From 0.39 eV to 1.54 eV, ε₁ is negative for one polarisation and positive for another, and that is the widest of several such stretches. But to count as hyperbolic it has to be larger in size than ε₂ in both, and no such range is 0.05 eV wide. Within that stretch it comes nearest at 0.84 eV, where ε is −8.6 + 39i along a, −18 + 59i along b and 10 + 30i along c.", "The remaining notes are on the crystal's structure and ground state.", "DFT often gives a metal weak moments that the real one lacks, so this one's may not be real."]}, "run_times": {"this_property": ["r²SCAN single point with independent-particle optics (8 atoms, 2,048 k-points, 122 bands, k·p interpolation between the k-points, spin-polarised): 79 s on 16 vCPUs (AMD EPYC)."]}}